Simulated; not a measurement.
{"formula": "ScPd2AuZn2", "space_group": "P-3m1", "property": "Bader charges", "method": {"name": "r²SCAN, with Bader's analysis of the density", "program": "our DFT code", "known_error": "In our tests on over 100 crystals, our DFT code's and VASP's mean charges of an element differed by 0.01 e in the median, and by about 0.3 e at most, in perchlorates, where our DFT code's match a calculation with all the electrons."}, "notes": ["A Bader charge is not an oxidation state: in a salt it's usually smaller, and in an alloy it also counts how the atoms share the space.", "Our own script averages the atoms' charges, and gives any maximum of the density on a bond between two like atoms of a non-metal or metalloid to those atoms.", "Electrons between the atoms, as in an electride, count as an atom's unless the density has a maximum there.", "The values leave out spin–orbit coupling."], "values": {"mean_charges_e": {"Sc": 1.66, "Pd": -0.76, "Au": -0.9, "Zn": 0.38}, "mean_basin_volumes_Å3": {"Sc": 9.9, "Pd": 19.1, "Au": 21.2, "Zn": 12.5}}, "structure": {"cell": {"a": 4.43, "c": 5.545}, "sites": [["Sc", "1a", 0, 0, 0], ["Pd", "2d", "1/3", "2/3", 0.1797], ["Au", "1b", 0, 0, 0.5], ["Zn", "2d", "1/3", "2/3", 0.6765]], "relaxed_in": "r²SCAN", "starting_structure": "a calculated one from the Alexandria database"}, "ground_state": {"method": "r²SCAN", "program": "our DFT code", "energy_above_hull_meV_per_atom": 89, "magnetic_order": "none"}, "run_times": {"this_property": ["Our DFT code, r²SCAN single point with Bader charges (6 atoms, 972 k-points): 11 s on 4 vCPUs (AMD EPYC)."]}}